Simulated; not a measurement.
{"formula": "Mg17PtAl11", "space_group": "Cm", "property": "Bader charges", "method": {"name": "r²SCAN, with Bader's analysis of the density", "program": "our DFT code", "known_error": "In our tests on over 100 crystals, our DFT code's and VASP's mean charges of an element differed by 0.01 e in the median, and by about 0.3 e at most, in perchlorates, where our DFT code's match a calculation with all the electrons."}, "notes": ["Sites are numbered by element in the order of the structure's list, and are given only where an element's atoms differ by 0.05 e or more.", "A Bader charge is not an oxidation state: in a salt it's usually smaller, and in an alloy it also counts how the atoms share the space.", "Our own script averages the atoms' charges, and gives any maximum of the density on a bond between two like atoms of a non-metal or metalloid to those atoms.", "Electrons between the atoms, as in an electride, count as an atom's unless the density has a maximum there.", "The values leave out spin–orbit coupling."], "values": {"mean_charges_e": {"Mg": 1.4, "Pt": -4.45, "Al": -1.76}, "charges_of_unlike_sites_e": {"Mg1": 1.54, "Mg2": 1.45, "Mg3": 1.36, "Mg4": 1.39, "Mg5": 1.42, "Mg6": 1.36, "Mg7": 1.4, "Mg8": 1.36, "Mg9": 1.43, "Mg10": 1.43, "Mg11": 1.35, "Al1": -1.13, "Al2": -1.32, "Al3": -2.03, "Al4": -1.97, "Al5": -1.9, "Al6": -1.89}, "mean_basin_volumes_Å3": {"Mg": 7.9, "Pt": 47.5, "Al": 34.4}}, "structure": {"cell": {"a": 10.402, "b": 14.741, "c": 8.928, "beta": 125.07}, "sites": [["Mg", "2a", 0, 0, 0], ["Mg", "2a", -0.0007, 0, 0.6432], ["Mg", "2a", 0.3165, 0, 0.7053], ["Mg", "2a", 0.3493, 0, 0.3421], ["Mg", "2a", 0.6122, 0, 0.2802], ["Mg", "4b", 0.0164, 0.3015, 0.3121], ["Mg", "4b", 0.0458, 0.3606, 0.9981], ["Mg", "4b", 0.2007, 0.1994, 0.6811], ["Mg", "4b", 0.3291, 0.3313, 0.002], ["Mg", "4b", 0.3405, 0.345, 0.3865], ["Mg", "4b", 0.4433, 0.158, 0.5975], ["Pt", "2a", 0.8199, 0, 0.179], ["Al", "2a", 0.6408, 0, 0.8324], ["Al", "4b", 0.0848, 0.0905, 0.3583], ["Al", "4b", 0.1844, 0.1827, 0.1848], ["Al", "4b", 0.2258, 0.4083, 0.6317], ["Al", "4b", 0.2761, 0.0899, 0.9948], ["Al", "4b", 0.4982, 0.3179, 0.8111]], "relaxed_in": "r²SCAN", "starting_structure": "a calculated one from the Materials Project"}, "ground_state": {"method": "r²SCAN", "program": "our DFT code", "energy_above_hull_meV_per_atom": 16, "magnetic_order": "none"}, "run_times": {"this_property": ["Our DFT code, r²SCAN single point with Bader charges (29 atoms, 180 k-points): 46 s on 16 vCPUs (AMD EPYC)."]}}